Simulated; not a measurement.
{"formula": "La4MnOS6", "space_group": "P6_3mc", "property": "altermagnetism and spin splitting", "method": {"name": "r²SCAN", "program": "dft", "known_error": "Its classing of a given order agreed with a second analysis for all 137 antiferromagnets in our tests, and r²SCAN overstated the largest splitting by 40% in the one metal that we set against photoemission (Yang et al., arXiv:2405.12575)."}, "notes": ["A mean splitting is over a k-mesh with points where symmetry allows no splitting, which in our tests made it typically 5% too low, and can hide most of a small one.", "The search can miss an order that alternates from cell to cell, which would be no altermagnet. In our tests on 166 altermagnets that such a search had put below all other sorts of order, a missed one cut that lead by over 25% in a quarter of them, and lay below the altermagnet in two.", "The remaining notes are on the crystal's structure and ground state.", "r²SCAN can choose the wrong magnetic order, or give one to a crystal that really has none."], "caution": "The crystal's structure or ground state is in some doubt; see the notes after the results.", "values": {"is_altermagnet": true, "largest_spin_moment_within_a_sphere_μB": 4.25, "wave_type": "g", "mean_splitting_in_the_top_1_eV_of_filled_states_eV": 0.011, "mean_splitting_in_the_bottom_1_eV_of_empty_states_eV": 0.003, "largest_splitting_in_those_filled_states_eV": 0.09, "is_clearly_below_other_sorts_of_order": false, "best_other_order_less_best_altermagnet_meV_per_magnetic_atom": 0.1}, "structure": {"cell": {"a": 9.518, "c": 6.855}, "sites": [["La", "2b", "1/3", "2/3", 0], ["La", "6c", 0.1976, 0.8024, 0.4673], ["Mn", "2a", 0, 0, 0.28], ["O", "2b", "1/3", "2/3", 0.3459], ["S", "6c", 0.1231, 0.8769, 0.0681], ["S", "6c", 0.4694, 0.5306, 0.7454]], "relaxed_in": "r²SCAN", "starting_structure": "a measured one from the Crystallography Open Database"}, "ground_state": {"method": "r²SCAN", "program": "dft", "energy_above_hull_meV_per_atom": 15, "magnetic_order": "antiferromagnetic"}, "notes_on_the_results": {"notes": ["In the calculated order, spins are opposed in all of the Mn–Mn pairs at 3.43 Å. The real crystal's pattern can be another.", "It is an altermagnet, of g-wave type. No translation or inversion takes one spin's atoms to the other's, but a sixfold screw rotation does. So the two spins' bands are split, with a sign that changes across four surfaces through Γ. Of the orders that were searched, the best that isn't an altermagnet lies within 0.5 meV per Mn of it, which is too close to rank. That compares the best order of each sort on the structure and k-points of the search's rougher runs, and so leaves out what each gains by relaxing. Some planes of its magnetic atoms lie 8.2 Å apart, and with the spins reversed in every other period across those it would be no altermagnet. With no atom moved, that order lies within 0.5 meV per Mn of it, which is too close to rank. The energy that is given for the best other order counts that one too.", "The splittings leave out spin–orbit coupling, and are between each band and the same band of the other spin at its k-point. The largest splitting found in the top 1 eV of the filled states is 0.090 eV, between −0.25 and −0.16 eV from the valence top, at a point near k = (0.3, 0, 0.33). Bands are paired in order of energy, which understates a splitting where they cross. Here k is in the reciprocal axes of the conventional cell.", "The remaining notes are on the crystal's structure and ground state.", "Without a U, the gap in r²SCAN of a compound with moments on an open d shell can be several times too narrow."]}, "run_times": {"this_property": ["r²SCAN single point, 2 runs (spin-polarised): 42 s (24 atoms, 4×4×4 k-mesh) and 1.8 min (48 atoms, 32 k-points) on 16 vCPUs."]}}